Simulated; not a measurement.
{"formula": "Ba3Pd3Au2", "space_group": "Cmcm", "property": "plasma frequency and Fermi velocity", "method": {"name": "r²SCAN", "program": "The DFT code and BoltzTraP2 26.3.1", "known_error": "In our tests on 28 metals, its plasma frequencies missed the measured ones by 13% in the median and were mostly too high, most of all in the magnets Fe and FeSn, at 1.7 and 2.6 times the measured."}, "notes": ["BoltzTraP2 interpolated the bands from 603 irreducible k-points. The sums over the Fermi surface are at 300 K, without spin–orbit coupling. The plasma frequency is Drude's, unscreened. All electrons are taken to have one mean free path λ, which isn't calculated. Correlations that make electrons heavier are left out."], "structure": {"cell": {"a": 4.681, "b": 11.611, "c": 16.776}, "sites": [["Ba", "4c", 0, 0.0856, 0.25], ["Ba", "8f", 0, 0.3672, 0.0886], ["Pd", "4c", 0, 0.7984, 0.25], ["Pd", "8f", 0, 0.0799, 0.0557], ["Au", "8f", 0, 0.3386, 0.6156]], "relaxed_in": "r²SCAN", "starting_structure": "a calculated one from the Alexandria database"}, "values": {"plasma_frequency_eV": 2.29, "rms_fermi_velocity_1e5_m_per_s": 3.58, "resistivity_times_mean_free_path_1e-16_ohm_m2": 35.8, "lowest_plasma_frequency_eV": 1.77, "highest_plasma_frequency_eV": 2.91, "resistivity_times_mean_free_path_along_best_axis_1e-16_ohm_m2": 23.5, "resistivity_times_mean_free_path_along_worst_axis_1e-16_ohm_m2": 54.2}, "ground_state": {"method": "r²SCAN", "program": "dft", "energy_above_hull_meV_per_atom": 68, "magnetic_order": "none"}, "notes_on_the_results": {"notes": ["The plasma frequency is 2.91 eV along a, 2.05 along c and 1.77 along b, with a root mean square of 2.29. On their own k-mesh, these sums have 0.45 states per eV and atom at the Fermi level.", "The resistivity times λ is 23.5 × 10⁻¹⁶ Ω m² along a, 43.9 along c and 54.2 along b, with a harmonic mean of 35.8."]}, "run_times": {"this_property": ["r²SCAN single point with band energies, 7 runs (16 atoms, 120 k-points): from 20 s (bands at 42 k-points) to 1.8 min (bands at 320 k-points) on 16 vCPUs (Intel Xeon), summing to 7.0 min.", "BoltzTraP2, band interpolation and Boltzmann transport, 4 runs (16 atoms): from 2 s (6 bands, 42 irreducible k-points) to 3 s (7 bands, 603 irreducible k-points) on 4 vCPUs (AMD EPYC), summing to 9 s.", "Together these used 1.9 vCPU-hours."]}}